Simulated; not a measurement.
{"formula": "Cs3ScSe3", "space_group": "C2/m", "property": "spin–orbit splittings at the band edges", "method": {"name": "r²SCAN with spin–orbit coupling", "program": "dft", "known_error": "In our tests on 11 semiconductors with no atom heavier than tellurium, r²SCAN's split-off energies were typically 5% under the measured ones (in Carrier and Wei, arXiv:cond-mat/0403409), while its gaps are usually too narrow, and its spin splittings have had only one test against measurement (Sakano et al., arXiv:1205.3005)."}, "notes": ["The bands, and so the gap, were made self-consistent with spin–orbit coupling, with no atom moved.", "The crystal has an inversion, which with time reversal keeps every level twofold, so no band's spins are split.", "Coordinates of k are in the reciprocal axes of the conventional cell.", "The remaining notes are on the crystal's structure and ground state.", "The gap in r²SCAN+rVV10 is typically 20 to 30% too narrow, by our tests."], "structure": {"cell": {"a": 9.542, "b": 14.12, "c": 8.723, "beta": 103.28}, "sites": [["Cs", "4g", 0, 0.1738, 0], ["Cs", "4h", 0, 0.2638, 0.5], ["Cs", "4i", 0.3822, 0, 0.1409], ["Sc", "4i", 0.1642, 0, 0.6463], ["Se", "4i", 0.1058, 0, 0.339], ["Se", "8j", 0.2082, 0.3551, 0.223]], "relaxed_in": "r²SCAN+rVV10", "starting_structure": "a calculated one from the Open Quantum Materials Database"}, "values": {"r²SCAN_gap_without_the_coupling_eV": 2.6, "r²SCAN_gap_with_the_coupling_eV": 2.57, "valence_top_at": "zone-boundary point k = (0, 1, 0)", "conduction_bottom_at": "zone-boundary point k = (0, 1, 0)", "valence_spin_splitting_meV": 0, "valence_spin_splitting_coefficient_α_eV_Å": 0, "conduction_spin_splitting_meV": 0, "conduction_spin_splitting_coefficient_α_eV_Å": 0}, "ground_state": {"method": "r²SCAN+rVV10", "program": "dft", "energy_above_hull_meV_per_atom": 0, "magnetic_order": "none"}, "notes_on_the_results": {"notes": ["Without the coupling, the valence edge at the zone-boundary point k = (0, 1, 0) has three levels within 157 meV. With it, the second pair of levels there lies 146 meV lower than the first, and the third 202 meV lower. The closest fit to one threefold level has a split-off energy of 78 meV. That doesn't count as a value, since the fit misses one of the levels by 12 meV.", "Without the coupling, the conduction edge isn't a threefold level that lies clear of the other bands, so it gets no split-off energy."]}, "run_times": {"this_property": ["r²SCAN single point (14 atoms, 16 k-points): 6 s on 4 vCPUs (AMD EPYC).", "r²SCAN single point (14 atoms, 84 k-points): 15 s on 16 vCPUs (Intel Xeon).", "r²SCAN single point with band energies (14 atoms, 16 k-points, bands at 52 k-points): 16 s on 16 vCPUs (Intel Xeon).", "r²SCAN single point with band energies (14 atoms, 16 k-points, bands at 10 k-points): 9 s on 4 vCPUs (AMD EPYC).", "r²SCAN+SOC single point with band energies (14 atoms, 16 k-points, with a search for the band edges over many further k-points): 45 s on 16 vCPUs (Intel Xeon).", "Together these used 21 vCPU-minutes."]}}